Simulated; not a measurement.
{"formula": "NaCd2PuO6", "space_group": "R3", "property": "magnetic ground state among collinear orders", "method": {"name": "r²SCAN+U (U = 1 eV on Pu)", "program": "dft", "known_error": "Our tests don't give its error for the magnetic order of a compound of Np or Pu, and it can choose the wrong order, or give one to a crystal that really has none."}, "notes": ["The moments are spins alone, and a site's is that within a sphere whose radius is about 0.4 of its atom's shortest bond.", "A label such as O1 counts that element's sites, in the structure's order.", "The values with spin–orbit coupling rest on a further run, with no atom moved and the spins started along c. All the others leave it out. A small change in an actinide's spin doesn't show that the coupling matters little.", "The moments on plutonium are the spins alone, without the orbital moment, which opposes the spin and is usually as large or larger. The real moments on plutonium, and their order, may be quite different, or they may vanish.", "With spin–orbit coupling a gap in r²SCAN+U is usually too narrow, so it needn't be nearer the real one than the gap without."], "caution": "Some of these results are doubtful; see the notes after them.", "structure": {"cell": {"a": 5.643, "c": 14.971}, "sites": [["Na", "3a", 0, 0, 0], ["Cd", "3a", 0, 0, 0.2112], ["Cd", "3a", 0, 0, 0.7223], ["Pu", "3a", 0, 0, 0.5112], ["O", "9b", 0.012, 0.7269, 0.5937], ["O", "9b", 0.0463, 0.3516, 0.1053]], "relaxed_in": "r²SCAN+U (U = 1 eV on Pu)", "starting_structure": "a calculated one from the Alexandria database"}, "values": {"magnetic_order": "ferromagnetic", "kind_of_order_is_decided_in_this_method": false, "net_moment_μB_per_formula_unit": 1.0, "magnetisation_T": 0.085, "site_moments_μB": {"Pu": 1.3, "O1": -0.09, "O2": -0.09}, "with_spin_orbit": {"sizes_of_spin_moments_μB": {"Pu": 1.18}, "net_spin_moment_μB_per_formula_unit": 0.97}, "without_it_on_the_same_k_points": {"sizes_of_spin_moments_μB": {"Pu": 1.3}, "net_spin_moment_μB_per_formula_unit": 1.0}, "list_of_orders": [{"order": "parallel spins", "energy_meV_per_magnetic_atom": 0}, {"order": "spins opposed in none of the Pu–Pu pairs at 5.64 Å and all at 5.96 Å", "energy_meV_per_magnetic_atom": 0.1}, {"order": "spins opposed in 2/3 of the Pu–Pu pairs at 5.64 Å and 1/3 at 5.96 Å", "energy_meV_per_magnetic_atom": 0.7}, {"order": "spins opposed in 2/3 of the Pu–Pu pairs at 5.64 Å and 2/3 at 5.96 Å", "energy_meV_per_magnetic_atom": 0.8}]}, "ground_state": {"method": "r²SCAN+U", "program": "dft", "energy_above_hull_meV_per_atom": 86}, "notes_on_the_results": {"notes": ["By their coarse meshes of k-points, the list's energies can be several meV off.", "The lowest orders that were compared lie within 1 meV per magnetic atom of each other, so in this method the crystal would order only below about 10 K, if at all, unless other pairs of spins couple more strongly.", "The magnetic order is undecided, since the lowest states are too close to rank with confidence. One of them has opposed spins and no net moment, and the values are for another.", "This is the lowest state found from five collinear starts. The list's distances and energies, per Pu, are from rougher runs with fewer k-points, on the structure relaxed from parallel spins. With the full k-points, and relaxed only where that promised a gain, the best other state lies 0.1 meV per Pu higher. In the rougher runs, an opposed order at +0.7 meV per Pu has a gap in r²SCAN+U that is 0.10 eV wider than parallel spins'. The list leaves out the state without moments, which lies at +958.", "The electrons with a U may settle in several states, and this is the lowest that a search found in this cell."]}}